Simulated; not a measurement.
{"conductor": "Cu (fcc)", "boundary": "Σ53 (950)[001] symmetric tilt boundary", "disorientation_deg": 31.9, "series": ["The resistance of grain boundaries in Cu (fcc): symmetric tilt about [001]", "The resistance of the Σ53 (950)[001] symmetric tilt boundary in cubic conductors"], "method": "Landauer transmission at zero bias between two semi-infinite perfect crystals, from plane-wave PAW DFT in our DFT code, in r²SCAN, PBEsol and LAK (the meta-GGA of Lebeda, Aschebrock and Kümmel), all on one structure. The junction's potential comes from a slab of 288 atoms, with about 15 Å or more of each crystal, k-points that span 38 Å or more, a Gaussian smearing of 0.1 eV and no search for lower electronic states. Each crystal's potential comes from a bulk run of its own. The plane waves fade out smoothly around 450 eV in r²SCAN, 360 eV in PBEsol and 570 eV in LAK. The conductance per area, G, is averaged over the electrons' energies at 300 K, with the atoms at rest, and is summed over 518 inequivalent k-points in r²SCAN, which the program refined. With G₁ and G₂ the perfect crystals' ballistic conductances, the specific resistance is 1/G − (1/G₁ + 1/G₂)/2, a formula that takes the arriving electrons' directions to be randomised. 1 fΩ m² is 10⁻¹⁵ Ω m². In r²SCAN, PBEsol and LAK we left out the program's second self-consistent run, at 300 K and on refined k-points.", "structure_found_by": "The clean boundary is flat, ordered and at 0 K. 1,805 trials on interatomic potentials, ranked by the learned potential PET-MAD, proposed its forms. r²SCAN relaxed the best in a periodic bicrystal, whose boundaries are about 15 Å apart, and this is the lowest that ended soundly, or the simplest that ties with it. It was then set between two perfect crystals at r²SCAN's lattice, which were held at the offset of that bicrystal's grains, and r²SCAN relaxed the 20 Å between them again, in a slab with about 7 Å or more of each.", "tests": "On 15 ordered grain boundaries in 11 conductors, 25 Å of each crystal in the slab changed the resistance by at most 0.5%. Relaxing a region about 10 Å thicker around each of those boundaries changed its resistance by at most 2%. As a second code, SIESTA with TBtrans repeated 200 of our smaller ordered boundaries in PBEsol, on the same structures and by the same formula. Of those, 95 had a guest, and 183 were drawn at random. It gave no result on 2 more. Our DFT code's whole resistance differed from SIESTA's by a median 1.3%, and by at most 20%.", "lab_check": "This method missed its lab check. As a share of what measured polycrystals show for each boundary crossed, which is itself uncertain by up to twofold, the median resistance of clean coincidence boundaries was about 90% in Al, 20% in Cu and 20% in Ni. Against less certain measurements it was about 50% in Au and 80% in Mo. Aluminium's coherent twin resisted 9 times as much as in its one measurement, in each of two programs. Earlier studies by this method missed too, as real boundaries in bulk metals resisted more than the calculated ones.", "results": {"r²SCAN": {"specific_resistance_fOhm_m2": 0.138, "conductance_per_fOhm_m2": 1.0, "perfect_crystal's_ballistic_conductance_per_fOhm_m2": 1.16, "percent_of_channels_reflected": 13.8, "program's_estimate_of_the_k_sum's_error_in_the_conductance_percent": 0.3}, "PBEsol": {"specific_resistance_fOhm_m2": 0.136, "conductance_per_fOhm_m2": 1.003, "perfect_crystal's_ballistic_conductance_per_fOhm_m2": 1.16, "percent_of_channels_reflected": 13.6, "program's_estimate_of_the_k_sum's_error_in_the_conductance_percent": 0.3}, "LAK": {"specific_resistance_fOhm_m2": 0.142, "conductance_per_fOhm_m2": 0.994, "perfect_crystal's_ballistic_conductance_per_fOhm_m2": 1.16, "percent_of_channels_reflected": 14.1, "program's_estimate_of_the_k_sum's_error_in_the_conductance_percent": 0.3}}, "range_across_methods_as_percent_of_their_mean": 4.1, "resistivity_that_one_such_boundary_across_a_line_every_10_nm_would_add_uOhm_cm": {"r²SCAN": 1.38, "PBEsol": 1.36, "LAK": 1.42}, "the_boundary": {"about": "In r²SCAN, for the clean boundary in the periodic bicrystal. A bond joins atoms within 3.05 Å. An atom is disturbed if its neighbours lie, as a root mean square, over a tenth of the shortest bond from their places in either grain.", "lattice_constants_A": [3.576, 3.576, 3.576], "energy_J_m2": 0.996, "excess_volume_A3_per_A2": 0.31, "repeat's_area_A2": 65.8, "the_boundary's_plane_is": "a glide plane", "disturbed_atoms_per_nm2": 36.5, "net_bonds_missing_per_nm2": 18.2, "shortest_distances_A": {"bicrystal": {"Cu–Cu": 2.27}, "bulk": {"Cu–Cu": 2.53}}}, "its_electrons": {"method": "r²SCAN", "percent_reflected_at_0.15_eV_below_the_Fermi_level_at_it_and_0.15_eV_above": [13, 14, 15], "least_and_most_Bader_charge_e": {"between_the_crystals": {"Cu": [-0.09, 0.07]}, "in_the_lower_crystal": {"Cu": 0.0}}}, "structure": {"repeat_in_the_plane_A": [[3.5757, 0.0, 0.0], [0.0, 18.4068, 0.0]], "lower_crystal": {"fills_the_heights_below_A": 4.323, "vectors_A": [[-3.5757, 0.0, 0.0], [0.0, -18.4068, 0.0], [1.7878, -3.9939, 0.1736]], "atoms_A": [["Cu", 0.0, 15.802, 7.188]]}, "atoms_between_A": [["Cu", 0.0, 6.077, 4.412], ["Cu", 1.788, 2.083, 4.578], ["Cu", 0.0, 16.493, 4.762], ["Cu", 1.788, 12.509, 4.923], ["Cu", 0.0, 8.507, 5.097], ["Cu", 1.788, 4.514, 5.275], ["Cu", 0.0, 0.519, 5.452], ["Cu", 1.788, 14.938, 5.636], ["Cu", 0.0, 10.949, 5.788], ["Cu", 1.788, 6.941, 5.98], ["Cu", 0.0, 2.951, 6.147], ["Cu", 1.788, 17.36, 6.332], ["Cu", 0.0, 13.378, 6.496], ["Cu", 1.788, 9.381, 6.647], ["Cu", 0.0, 5.379, 6.848], ["Cu", 1.788, 1.392, 7.007], ["Cu", 0.0, 15.801, 7.217], ["Cu", 1.788, 11.822, 7.352], ["Cu", 0.0, 7.81, 7.53], ["Cu", 1.788, 3.819, 7.712], ["Cu", 0.0, 18.231, 7.884], ["Cu", 1.788, 14.245, 8.073], ["Cu", 0.0, 10.26, 8.191], ["Cu", 1.788, 6.243, 8.421], ["Cu", 0.0, 2.263, 8.582], ["Cu", 1.788, 16.662, 8.788], ["Cu", 0.0, 12.683, 8.932], ["Cu", 1.788, 8.683, 9.057], ["Cu", 0.0, 4.687, 9.282], ["Cu", 1.788, 0.707, 9.42], ["Cu", 0.0, 15.102, 9.674], ["Cu", 1.788, 11.126, 9.775], ["Cu", 0.0, 7.103, 9.971], ["Cu", 1.788, 3.129, 10.156], ["Cu", 0.0, 17.533, 10.313], ["Cu", 1.788, 13.55, 10.495], ["Cu", 0.0, 9.576, 10.568], ["Cu", 1.788, 5.553, 10.887], ["Cu", 0.0, 1.586, 11.027], ["Cu", 1.788, 15.933, 11.264], ["Cu", 0.0, 11.958, 11.371], ["Cu", 1.788, 7.983, 11.459], ["Cu", 0.0, 4.028, 11.703], ["Cu", 1.788, 0.045, 11.789], ["Cu", 0.0, 14.392, 12.181], ["Cu", 1.788, 10.438, 12.252], ["Cu", 0.0, 6.417, 12.474], ["Cu", 1.788, 2.436, 12.605], ["Cu", 0.0, 16.793, 12.706], ["Cu", 1.788, 12.84, 12.819], ["Cu", 0.0, 8.906, 12.858], ["Cu", 1.788, 4.929, 13.437], ["Cu", 0.0, 0.913, 13.576], ["Cu", 1.788, 7.383, 13.897], ["Cu", 0.0, 11.228, 13.921], ["Cu", 1.788, 15.133, 13.954], ["Cu", 0.0, 3.374, 14.009], ["Cu", 1.788, 17.711, 14.006], ["Cu", 0.0, 8.507, 15.095], ["Cu", 1.788, 12.578, 15.092], ["Cu", 0.0, 5.93, 15.147], ["Cu", 1.788, 2.025, 15.18], ["Cu", 0.0, 16.587, 15.204], ["Cu", 1.788, 10.116, 15.524], ["Cu", 0.0, 14.132, 15.664], ["Cu", 1.788, 18.11, 16.243], ["Cu", 0.0, 3.637, 16.282], ["Cu", 1.788, 7.59, 16.394], ["Cu", 0.0, 11.64, 16.496], ["Cu", 1.788, 15.62, 16.627], ["Cu", 0.0, 1.234, 16.849], ["Cu", 1.788, 5.189, 16.92], ["Cu", 0.0, 9.248, 17.311], ["Cu", 1.788, 13.231, 17.398], ["Cu", 0.0, 17.186, 17.642], ["Cu", 1.788, 2.755, 17.729], ["Cu", 0.0, 6.729, 17.837], ["Cu", 1.788, 10.789, 18.073], ["Cu", 0.0, 14.756, 18.214], ["Cu", 1.788, 0.372, 18.533], ["Cu", 0.0, 4.346, 18.606], ["Cu", 1.788, 8.33, 18.787], ["Cu", 0.0, 12.333, 18.945], ["Cu", 1.788, 16.306, 19.13], ["Cu", 0.0, 1.922, 19.326], ["Cu", 1.788, 5.898, 19.427], ["Cu", 0.0, 9.91, 19.681], ["Cu", 1.788, 13.89, 19.819], ["Cu", 0.0, 17.887, 20.044], ["Cu", 1.788, 3.479, 20.169], ["Cu", 0.0, 7.459, 20.313], ["Cu", 1.788, 11.466, 20.519], ["Cu", 0.0, 15.446, 20.68], ["Cu", 1.788, 1.056, 20.91], ["Cu", 0.0, 5.041, 21.027], ["Cu", 1.788, 9.028, 21.217], ["Cu", 0.0, 13.022, 21.388], ["Cu", 1.788, 17.013, 21.571], ["Cu", 0.0, 2.618, 21.749], ["Cu", 1.788, 6.598, 21.884], ["Cu", 0.0, 10.595, 22.094], ["Cu", 1.788, 14.583, 22.253], ["Cu", 0.0, 0.177, 22.454], ["Cu", 1.788, 4.174, 22.605], ["Cu", 0.0, 8.156, 22.769], ["Cu", 1.788, 12.155, 22.954], ["Cu", 0.0, 16.145, 23.12], ["Cu", 1.788, 1.746, 23.313], ["Cu", 0.0, 5.734, 23.465], ["Cu", 1.788, 9.722, 23.649], ["Cu", 0.0, 13.718, 23.825], ["Cu", 1.788, 17.71, 24.004], ["Cu", 0.0, 3.306, 24.178], ["Cu", 1.788, 7.29, 24.338], ["Cu", 0.0, 11.287, 24.523], ["Cu", 1.788, 15.281, 24.689]], "upper_crystal": {"fills_the_heights_above_A": 24.778, "vectors_A": [[3.5757, 0.0, 0.0], [0.0, 18.4068, 0.0], [-1.7878, 3.9939, 0.1736]], "atoms_A": [["Cu", 0.0, 2.605, 21.739]]}}, "run_times": ["r²SCAN relaxation between two leads, in our DFT code (196 atoms): 22 s on one H100.", "r²SCAN transmission in our DFT code (288 atoms): 277 s on one H100.", "PBEsol transmission in our DFT code (288 atoms): 254 s on one H100.", "LAK transmission in our DFT code (288 atoms): 340 s on one H100."]}